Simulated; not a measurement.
{"formula": "Rb2PdF4", "space_group": "P4/mmm", "property": "Bader charges", "method": {"name": "r²SCAN, with Bader's analysis of the density", "program": "our DFT code", "known_error": "In our tests on over 100 crystals, our DFT code's and VASP's mean charges of an element differed by 0.01 e in the median, and by about 0.3 e at most, in perchlorates, where our DFT code's match a calculation with all the electrons."}, "notes": ["A Bader charge is not an oxidation state: in a salt it's usually smaller, and in an alloy it also counts how the atoms share the space.", "Our own script averages the atoms' charges, and gives any maximum of the density on a bond between two like atoms of a non-metal or metalloid to those atoms.", "The remaining notes are on the crystal's structure and ground state.", "In our tests on compounds of Rh, Ir, Pd, Pt or Au with oxygen or a halogen, the gap in r²SCAN was typically 30 to 50% narrower than HSE06's, which may itself be too wide."], "values": {"mean_charges_e": {"Rb": 0.91, "Pd": 1.02, "F": -0.71}, "mean_basin_volumes_Å3": {"Rb": 24.7, "Pd": 18.6, "F": 15.8}}, "structure": {"cell": {"a": 6.313, "c": 3.664}, "sites": [["Rb", "2e", 0, 0.5, 0.5], ["Pd", "1a", 0, 0, 0], ["F", "4j", 0.2207, 0.2207, 0]], "relaxed_in": "r²SCAN", "starting_structure": "a calculated one, made by putting other elements into a structure from the Materials Project or the Crystallography Open Database and relaxing it with the learned potential PET-OMat"}, "ground_state": {"method": "r²SCAN", "program": "our DFT code", "energy_above_hull_meV_per_atom": 0, "magnetic_order": "none"}, "notes_on_the_results": {"notes": ["The basins leave out 10% of the cell, where the density is under 0.001 electrons per bohr³."]}, "run_times": {"this_property": ["Our DFT code, r²SCAN single point with Bader charges (7 atoms, 250 k-points): 11 s on 4 vCPUs (Intel Xeon)."]}}